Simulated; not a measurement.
{"property": "XPS core-level shifts at a defect", "host": "wurtzite GaN", "formula": "GaN", "space_group": "P6_3mc", "defect": "B on a site of Ga next to an interstitial F", "symbol": "B_Ga–F_i(-1)", "charge": -1, "series": ["Core-level shifts of B in wurtzite GaN", "Core-level shifts of F in wurtzite GaN", "Core-level shifts of the host's atoms around a guest on a site of Ga next to an interstitial F in wurtzite GaN"], "method": "Every value is calculated by DFT, and not measured, in the plane-wave PAW program VASP 6.6.1. The cell has 156 sites, on a lattice from r²SCAN in our DFT code, with one mean-value k-point, a cutoff of 410 eV, a finer grid for the density than usual and the PAW files B_GW, F, Ga_d_GW and N. The start is the lowest state of this charge in an earlier search of many sites, shapes and spins, in r²SCAN and HSE06. Its relaxation is in the meta-GGA r²SCAN, as a closed shell. That state's bonds, charges and core levels are used to choose at most three atoms, within 5.5 Å of the defect. On that structure, r²SCAN, the screened hybrid HSE06 and the GGA PBEsol give each one's binding energy as the difference of two total energies (ΔSCF), without and with a whole core hole. Its electron leaves the cell, the valence electrons relax, and the atoms and the other core electrons are held. The hole has no spin, and there is no spin–orbit coupling. Such an energy holds a constant of the PAW file, so only its shift is given, from a reference in the same supercell. Our own code aligns each cell with the perfect one by its far atoms' core levels, and takes out the potential of a charged defect's images, as Kumagai and Oba's point charges (Phys. Rev. B 89, 195205) in the crystal's calculated static permittivity. Bader charges are from critic2, with the smooth valence density summed in the whole density's basins, so they can differ from all-electron ones. The warm-ups start from neutral atoms' density, which in a charged cell draws a harmless warning from VASP's mixer (BRMIX).", "definitions": "A positive shift is to a higher binding energy. It's that between two peaks of one sample, with one Fermi level, in the limit of few defects. A defect that moves the Fermi level also moves all the peaks together, which isn't counted. A charged defect's own potential is counted, with no screening by free carriers or by a nearby defect of the other sign. The initial-state part is from the Kohn–Sham core level in the ground state, and the screening part is the rest, which is negative where the electrons screen the hole better than at the reference. The final state is the one that an SCF with a closed shell reached, and there are no satellites, widths or intensities. Few atoms lie beside a dilute defect, so a shift doesn't show that its peak could be seen. A small v is a vacancy.", "lab_check": "This method missed its lab check, whose mark was a mean miss of 25%. On 36 shifts of a host's atom with one or two known bonds changed, r²SCAN's mean miss was 0.63 eV, or 56% of the measured shifts' mean size (59% in HSE06 and 52% in PBEsol). Of the 34 that were measured at 0.3 eV or more, it gave 33 the right sign and 1 almost no shift, but it gave the smaller shift of Si–H in silicon the wrong sign. All are lines of O, C, Si, Ge or As, so no metal's line was checked, and none was measured at a lone defect in a bulk crystal. They are of the same bond at a surface, at an interface or in a film, where its strain, screening and charge differ. Our shift was too large in 13 of the 14 where our defect was charged (mostly O–H), and too small in 15 of the 22 where it was neutral. On 6 shifts between two forms of a guest, mostly in heavily doped or implanted samples, r²SCAN's mean miss was 2.55 eV (89%), with every sign right. Most of that miss is from two shifts in SiO₂ between forms of opposite charge, which it made about 2.5 times too large.", "known_error": "In our tests in r²SCAN, a cell about twice as large moved 35 shifts at 16 charged defects by a mean 0.02 eV (1.5% of their mean size) and at most 0.08, and 12 shifts at 6 neutral ones by a mean 0.04 eV (6%) and at most 0.15, at a deep defect in silicon. A cutoff of 600 eV with harder PAW files for the light elements moved 20 shifts by a mean 0.01 eV (0.7%). Like atoms' core levels in the perfect cells differ by up to 0.04 eV, and mostly by under 0.01, so a shift of under 0.1 eV means little. Searching 61 defects again, with three times the random moves, found a lower state at 7 of their 183 stable charges (4%).", "notes": ["In our test on one pair of gas molecules, the frozen core of this PAW file for B made the B 1s shift 7% larger than all-electron ΔSCF's in PySCF."], "lines": [{"line": "B 1s", "atom": "B2", "which": "the defect's own B", "neighbours_in_r²SCAN": "1 F at 1.37 Å and 3 N at 1.63 Å", "Bader_charge_in_r²SCAN_e": 2.26, "against": "the line of B_Ga(0) in the same crystal", "shift_eV": {"r²SCAN": -0.1, "HSE06": -0.16, "PBEsol": -0.17}, "agreement_between_methods": "The three methods don't settle the sign, as at least one is within 0.1 eV of zero. They span 0.07 eV, or 49% of their mean size.", "parts_in_r²SCAN_eV": {"initial_state": -0.54, "screening": 0.44}, "alignment_and_images_included_in_r²SCAN_eV": -0.27, "reference_sites_in_r²SCAN": [{"neighbours": "4 N at 1.66 to 1.68 Å", "Bader_charge_e": 2.17}]}, {"line": "F 1s", "atom": "F3", "which": "the defect's own F", "neighbours_in_r²SCAN": "1 B at 1.37 Å", "Bader_charge_in_r²SCAN_e": -0.9, "against": "the line of F_N(+2) in the same crystal", "shift_eV": {"r²SCAN": -2.3, "HSE06": -2.4, "PBEsol": -2.12}, "agreement_between_methods": "The three methods agree on the sign. They span 0.28 eV, or 12% of their mean size.", "parts_in_r²SCAN_eV": {"initial_state": -3.3, "screening": 1.0}, "alignment_and_images_included_in_r²SCAN_eV": -0.98, "reference_sites_in_r²SCAN": [{"neighbours": "4 Ga at 2.19 to 2.28 Å", "Bader_charge_e": -0.83}]}, {"line": "N 1s", "atom": "N6", "which": "the N whose bonds the defect changes most, or one of several such, which is on or near a site of its own, 1.6 Å from the nearest part of the defect", "neighbours_in_r²SCAN": "1 B at 1.63 Å and 3 Ga at 1.93 to 2.01 Å", "Bader_charge_in_r²SCAN_e": -1.73, "against": "the line of N in the perfect crystal", "shift_eV": {"r²SCAN": -0.14, "HSE06": -0.14, "PBEsol": -0.15}, "agreement_between_methods": "The three methods agree on the sign. They span 0.01 eV, or 7% of their mean size.", "parts_in_r²SCAN_eV": {"initial_state": -0.24, "screening": 0.1}, "alignment_and_images_included_in_r²SCAN_eV": -0.32, "reference_sites_in_r²SCAN": [{"neighbours": "4 Ga at 1.95 Å", "Bader_charge_e": -1.61}]}], "structure_in_r²SCAN": {"shape": "One N lies between the sites, with 4 Ga at 1.88 to 1.96 Å and 1 F at 2.16 Å. One B lies 0.44 Å from a 4-fold site of Ga, with 1 F at 1.37 Å and 3 N at 1.63 Å. One F lies 0.93 Å from a 4-fold site of Ga, with 1 B at 1.37 Å, 4 N at 2.16 to 2.33 Å and 3 Ga at 2.60 to 2.63 Å. A 4-fold site of N is empty, 1.14 Å from the N, 2.39 Å from the B and 1.03 Å from the F.", "largest_force_eV_per_Å": 0.03, "triplet_above_the_closed_shell_at_this_structure_and_k_point_eV": 2.55, "nearest_and_most_shifted_atoms": {"columns": "atom, x, y and z (Å from the defect's middle), Bader charge (e), and initial-state shift (eV; B 1s, F 1s, Ga 2p and N 1s) from its own site in the perfect crystal, or for one of the defect's own atoms from its reference", "rows": ["N1 0.010 0.006 1.708 -1.55 -2.06", "B2 -0.001 0.001 -1.823 +2.26 -0.54", "F3 -0.008 -0.007 -0.455 -0.90 -3.30", "N4 1.381 0.801 -2.144 -1.74 -0.21", "N5 -1.381 0.799 -2.152 -1.74 -0.23", "N6 0.002 -1.595 -2.155 -1.73 -0.24", "Ga7 1.611 0.929 1.389 +1.62 -0.68", "Ga8 -1.595 0.926 1.385 +1.62 -0.68", "Ga9 0.007 -1.844 1.386 +1.62 -0.68", "Ga10 0.005 0.004 3.671 +1.67 -1.03", "N11 -1.738 1.003 3.346 -1.63 -1.13", "N12 0.009 -2.006 3.347 -1.63 -1.12", "N13 1.755 1.010 3.346 -1.63 -1.12", "Ga14 1.570 0.914 -4.063 +1.61 -0.31", "Ga15 -1.577 0.903 -4.069 +1.61 -0.31", "Ga16 -0.002 -1.817 -4.073 +1.61 -0.31"]}, "references": {"B_Ga(0)": "One B lies on a 4-fold site of Ga, with 4 N at 1.66 to 1.68 Å.", "F_N(+2)": "One F lies on a 4-fold site of N, with 4 Ga at 2.19 to 2.28 Å."}, "primitive_cell_Å": ["3.1839 0.0000 0.0000", "-1.5920 2.7574 0.0000", "0.0000 0.0000 5.1846"], "supercell_matrix": [[3, -1, 1], [-2, -3, 2], [1, -2, -2]], "nearest_image_Å": 12.6}, "run_times": ["r²SCAN relaxation in VASP, with core levels and a triplet's single point, 3 runs (156 to 157 atoms): 773 to 1,129 s each on 16 vCPUs (AMD EPYC).", "r²SCAN relaxation of the perfect cell in VASP, with core levels (156 atoms): 701 s on 16 vCPUs (AMD EPYC).", "r²SCAN single point in VASP, and its Bader charges in critic2, 4 runs (156 to 157 atoms): 518 to 791 s each on 16 vCPUs (AMD EPYC).", "r²SCAN single points without a core hole and with each, in VASP, from a semilocal warm-up, 4 runs (156 to 157 atoms): 958 to 1,890 s each on 16 vCPUs (AMD EPYC, Intel Xeon).", "HSE06 single point without a core hole, in VASP, from a semilocal warm-up, 4 runs (156 to 157 atoms): 2,788 to 3,532 s each on 16 vCPUs (AMD EPYC).", "HSE06 single point with a core hole, in VASP, from a semilocal warm-up, 6 runs (156 to 157 atoms): 1,786 to 3,754 s each on 16 vCPUs (AMD EPYC, Intel Xeon).", "PBEsol single points without a core hole and with each, in VASP, from a semilocal warm-up, 4 runs (156 to 157 atoms): 486 to 1,060 s each on 16 vCPUs (AMD EPYC).", "PBEsol single point without a core hole, in VASP, from a semilocal warm-up (156 atoms): 181 s on 16 vCPUs (Intel Xeon)."]}